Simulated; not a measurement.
{"material": "amorphous SiO₂/largely crystalline HfO₂ with an oxide layer of 50% Ge and 50% Ra", "family": "dipole layers between amorphous silica and largely crystalline hafnia", "design": {"dopant": "Ra", "codopant": "Ge", "share": 50}, "added_cations_1e14_per_cm2": {"Ge": 3.63, "Ra": 3.63}, "method": "Learned potentials made this structure. NEP89 quenched the two films, and PET-MAD relaxed them, and then, with every mass set to 25 u, melted the middle of the stack at 5000 K, held it at 3200 K for 4.5 ps, cooled it to 1400 K in 9 ps and then to 100 K, and relaxed it. r²SCAN at 500 eV (PAW, Γ point, dipole correction) then relaxed it for up to 12 steps, towards 0.12 eV/Å. Atoms tagged 0 stayed where the potentials put them, and those tagged 2 moved as one body. The undoped stacks' and crystalline oxides' values were calculated beforehand in the DFT code, with the same PAW files. A threshold shift is the vacuum step of a blank, which is the same stack with a layer of HfO₂, less this stack's.", "check_against_measurements": "This method missed its check: for six elements, differences between mean shifts were 0.32 V off, where 0.25 was allowed and predicting no change gives 0.44. That supports a large change's direction, and not its size. The other quantities are unchecked. No measured shift was compared for Ge. No measured shift was compared for Ra.", "limits": "There is no silicon channel, gate metal or fixed charge, and the layer was put at the interface by hand. The potentials have no explicit long-range electrostatics. PET-MAD's energies favour large dipoles more than r²SCAN's do, so it probably exaggerates differences between layers. The slab's free faces can set its gap. The melt's height is fixed by an assumed volume for each oxide, which the added thickness mostly repeats.", "note": "This is one small glass. Its step scatters from glass to glass by 0.6 to 1.2 V, depending on the layer, so only the mean of many is a prediction. A state's shares are as the DFT code divides it among the atoms, and another division would give other shares.", "zero_of_the_shifts": "The blank only adds HfO₂ to HfO₂, which should shift nothing, yet its vacuum step lies 0.26 ± 0.05 V from that of the stack with no layer, for an unknown cause. So the zero of these shifts is unsure by about that much, and those from the blank were mostly more negative than the measured ones.", "threshold_shift_of_all_cells_V": {"mean": -0.895, "standard_error": 0.082, "cells": 118, "mean_from_the_stack_with_no_layer": -0.644}, "r2SCAN": {"vacuum_step_hafnia_less_silica_eV": -0.711, "slab_gap_eV": 3.584, "highest_filled_state_shares": {"O": 0.9, "Si": 0.02, "Hf": 0.02, "Ge": 0.0, "Ra": 0.05}, "lowest_empty_state_shares": {"O": 0.62, "Si": 0.07, "Hf": 0.04, "Ge": 0.22, "Ra": 0.04}, "threshold_shift_V": -0.704, "largest_force_left_eV_per_angstrom": 0.102, "dopants": {"Ge": {"effective_coordination_number": 3.97, "oxygen_bond_angstrom": 1.759, "share_of_its_oxygens_on_Si": 0.53, "share_of_its_oxygens_on_Hf": 0.33}, "Ra": {"effective_coordination_number": 6.37, "oxygen_bond_angstrom": 2.797, "share_of_its_oxygens_on_Si": 0.3, "share_of_its_oxygens_on_Hf": 0.65}}, "Si_O_Si_bridges": 43, "oxygens_on_one_Si": 10, "O_O_bonds": 0}, "structure_from_the_learned_potentials": {"cell_angstrom": [10.5, 10.5, 30.0], "elements": "O O O O O Si Si O Si Si Si O Si Si O O O Si O Si Si O O Si Si Si O O O O O Si O O O O O O O O Si O O O Si O O O O O O O O Si O O O Si Si O Si Si Si O Si O Si O O O O O Hf O O O Hf O Hf O O O O O O O Hf O O O Hf Hf O O O O Hf O O O O O O Hf Hf O Hf O Hf O O Hf O O Hf Hf O O Hf O Hf O Hf O Hf O Hf O O Hf O Hf O O Hf O O O O O O O Hf Hf Ge Ra Ge O O O Ra Ra Ra O O O O O Ge O O O Ge O", "tags": "10101100000011110010110100110001001100111010000101011100101101001011011021122222121211221221222121211111111222211122211221121112221212122121121111111111111111111111", "positions_angstrom": [[9.331, 7.305, 10.104], [6.463, 9.793, 5.497], [8.799, 6.26, 12.441], [7.145, 3.904, 5.878], [5.128, 2.236, 11.431], [9.243, 0.827, 9.201], [5.062, 9.721, 6.335], [4.737, 3.018, 6.421], [2.286, 0.317, 6.415], [1.471, 7.931, 7.684], [6.609, 5.971, 8.77], [3.157, 4.156, 8.151], [1.105, 8.581, 13.02], [8.603, 6.066, 10.831], [1.169, 8.195, 9.269], [6.494, 6.048, 13.634], [5.326, 6.929, 8.396], [5.747, 4.28, 6.613], [0.239, 8.669, 11.718], [3.699, 2.698, 7.611], [10.372, 8.527, 10.17], [3.865, 5.438, 12.907], [3.79, 0.089, 5.779], [5.343, 1.4, 12.838], [8.681, 3.822, 6.446], [6.807, 9.943, 8.765], [9.697, 9.954, 9.892], [4.943, 7.88, 11.927], [4.597, 8.189, 6.226], [6.177, 4.528, 8.164], [0.676, 4.201, 8.79], [3.903, 2.044, 10.368], [8.748, 3.639, 8.066], [8.982, 10.395, 5.558], [1.93, 7.181, 13.039], [7.024, 6.021, 10.35], [1.889, 9.407, 7.127], [8.011, 6.479, 8.05], [9.762, 2.157, 9.972], [7.607, 0.813, 9.159], [2.179, 4.36, 9.444], [4.516, 2.015, 8.83], [6.95, 5.804, 19.942], [9.978, 0.842, 7.774], [9.97, 1.032, 6.158], [5.452, 10.163, 7.874], [8.366, 7.775, 5.735], [2.751, 3.202, 10.446], [2.732, 6.909, 7.432], [1.06, 4.483, 12.52], [0.962, 0.732, 5.551], [1.323, 1.866, 12.934], [3.017, 0.78, 10.998], [0.731, 3.278, 13.606], [9.45, 2.54, 5.799], [2.49, 1.681, 7.288], [7.349, 8.409, 12.701], [7.912, 9.303, 6.076], [6.142, 8.975, 11.728], [6.511, 9.137, 10.156], [9.066, 6.73, 6.79], [7.796, 7.012, 13.441], [4.341, 6.862, 7.086], [4.889, 5.607, 6.181], [2.481, 0.822, 12.549], [9.337, 5.275, 6.108], [9.743, 3.651, 9.332], [5.77, 10.385, 12.394], [0.046, 7.358, 7.12], [2.286, 5.707, 10.395], [9.244, 4.648, 10.482], [7.828, 9.237, 7.71], [9.611, 9.396, 22.963], [1.229, 4.696, 19.549], [1.742, 3.65, 14.869], [0.224, 0.646, 22.683], [6.943, 7.646, 24.054], [5.791, 2.396, 24.493], [4.352, 2.394, 22.973], [2.983, 9.388, 24.435], [8.06, 9.956, 15.452], [0.539, 5.897, 24.499], [4.059, 3.848, 18.83], [5.792, 5.9, 24.493], [5.938, 2.955, 17.275], [9.384, 2.39, 20.81], [6.943, 4.147, 24.059], [2.982, 5.891, 24.447], [4.133, 9.415, 20.744], [0.225, 4.144, 22.686], [9.608, 2.396, 22.966], [2.877, 7.768, 20.305], [2.946, 0.645, 22.488], [5.472, 4.144, 22.677], [2.983, 2.387, 24.452], [6.478, 8.24, 17.465], [9.61, 5.896, 22.962], [4.134, 2.305, 20.875], [0.54, 2.394, 24.503], [10.352, 9.004, 16.942], [6.621, 0.633, 18.745], [3.791, 1.241, 13.439], [1.624, 2.335, 20.491], [5.362, 2.278, 19.071], [10.374, 5.917, 18.8], [3.956, 7.96, 18.597], [0.06, 9.375, 19.107], [5.473, 7.642, 22.668], [4.354, 5.892, 22.972], [2.949, 7.632, 22.487], [8.23, 2.4, 24.431], [7.935, 7.524, 20.389], [9.35, 0.723, 18.82], [3.71, 5.935, 20.788], [1.691, 7.642, 24.072], [1.69, 4.141, 24.079], [8.199, 4.146, 22.474], [4.915, 10.085, 16.534], [6.232, 8.983, 15.728], [8.199, 0.65, 22.474], [6.94, 0.647, 24.056], [9.418, 5.874, 20.821], [2.695, 0.591, 20.34], [8.23, 9.397, 24.424], [2.899, 4.058, 20.396], [1.308, 0.514, 18.725], [7.981, 0.638, 20.276], [2.947, 4.134, 22.495], [0.54, 9.394, 24.5], [4.356, 9.393, 22.965], [1.551, 9.375, 20.588], [1.692, 0.642, 24.074], [4.04, 0.691, 18.785], [0.227, 7.647, 22.678], [8.122, 4.17, 20.396], [5.792, 9.396, 24.486], [8.231, 5.9, 24.426], [1.256, 7.484, 18.992], [8.201, 7.644, 22.471], [9.308, 9.439, 20.767], [9.151, 7.62, 18.841], [5.47, 0.646, 22.671], [0.212, 2.349, 19.083], [5.331, 9.494, 18.782], [9.381, 8.798, 15.535], [5.52, 5.591, 17.544], [2.271, 5.66, 12.169], [6.782, 9.146, 20.214], [9.742, 3.149, 14.055], [4.835, 7.752, 14.783], [3.671, 1.87, 16.084], [8.095, 2.245, 15.749], [2.384, 7.936, 16.36], [6.884, 2.572, 20.356], [9.229, 4.053, 18.72], [8.298, 7.41, 14.966], [3.006, 5.335, 16.57], [1.146, 2.967, 17.36], [4.916, 6.775, 13.302], [0.273, 5.654, 16.817], [0.186, 8.663, 14.348], [2.134, 9.828, 13.093], [1.518, 4.448, 16.462], [6.175, 1.948, 14.053]]}, "structure_after_r2SCAN": {"cell_angstrom": [10.5, 10.5, 30.0], "elements": "O O O O O Si Si O Si Si Si O Si Si O O O Si O Si Si O O Si Si Si O O O O O Si O O O O O O O O Si O O O Si O O O O O O O O Si O O O Si Si O Si Si Si O Si O Si O O O O O Hf O O O Hf O Hf O O O O O O O Hf O O O Hf Hf O O O O Hf O O O O O O Hf Hf O Hf O Hf O O Hf O O Hf Hf O O Hf O Hf O Hf O Hf O Hf O O Hf O Hf O O Hf O O O O O O O Hf Hf Ge Ra Ge O O O Ra Ra Ra O O O O O Ge O O O Ge O", "tags": "10101100000011110010110100110001001100111010000101011100101101001011011021122222121211221221222121211111111222211122211221121112221212122121121111111111111111111111", "positions_angstrom": [[9.352, 7.267, 10.021], [6.463, 9.793, 5.497], [8.88, 6.269, 12.373], [7.145, 3.904, 5.878], [5.133, 2.233, 11.406], [9.238, 0.819, 9.201], [5.062, 9.721, 6.335], [4.737, 3.018, 6.421], [2.286, 0.317, 6.415], [1.471, 7.931, 7.684], [6.609, 5.971, 8.77], [3.157, 4.156, 8.151], [1.116, 8.514, 12.942], [8.626, 6.051, 10.787], [1.177, 8.21, 9.259], [6.547, 5.977, 13.458], [5.326, 6.929, 8.396], [5.747, 4.28, 6.613], [0.181, 8.619, 11.69], [3.699, 2.698, 7.611], [10.36, 8.507, 10.14], [3.89, 5.378, 12.8], [3.79, 0.089, 5.779], [5.338, 1.384, 12.808], [8.681, 3.822, 6.446], [6.807, 9.943, 8.765], [9.673, 9.927, 9.859], [4.955, 7.874, 11.885], [4.597, 8.189, 6.226], [6.177, 4.528, 8.164], [0.676, 4.201, 8.79], [3.913, 2.029, 10.354], [8.748, 3.639, 8.066], [8.982, 10.395, 5.558], [1.905, 7.095, 12.985], [7.036, 6.02, 10.338], [1.889, 9.407, 7.127], [8.011, 6.479, 8.05], [9.776, 2.14, 9.964], [7.604, 0.82, 9.141], [2.181, 4.343, 9.441], [4.516, 2.015, 8.83], [6.979, 5.64, 19.738], [9.978, 0.842, 7.774], [9.97, 1.032, 6.158], [5.452, 10.163, 7.874], [8.366, 7.775, 5.735], [2.751, 3.177, 10.429], [2.732, 6.909, 7.432], [1.056, 4.402, 12.358], [0.962, 0.732, 5.551], [1.307, 1.748, 12.704], [3.066, 0.715, 10.881], [0.718, 3.146, 13.4], [9.45, 2.54, 5.799], [2.49, 1.681, 7.288], [7.364, 8.375, 12.666], [7.912, 9.303, 6.076], [6.159, 8.964, 11.71], [6.535, 9.121, 10.135], [9.066, 6.73, 6.79], [7.836, 6.962, 13.365], [4.341, 6.862, 7.086], [4.889, 5.607, 6.181], [2.505, 0.724, 12.426], [9.337, 5.275, 6.108], [9.75, 3.631, 9.327], [5.831, 10.387, 12.357], [0.046, 7.358, 7.12], [2.316, 5.703, 10.344], [9.228, 4.618, 10.462], [7.828, 9.237, 7.71], [9.636, 9.229, 22.739], [1.276, 4.567, 19.319], [1.734, 3.477, 14.651], [0.249, 0.48, 22.46], [6.968, 7.479, 23.83], [5.816, 2.229, 24.27], [4.377, 2.227, 22.75], [3.008, 9.221, 24.212], [8.092, 9.864, 15.347], [0.564, 5.73, 24.276], [3.988, 3.579, 18.554], [5.817, 5.733, 24.27], [6.133, 2.934, 17.237], [9.43, 2.232, 20.598], [6.968, 3.98, 23.836], [3.007, 5.724, 24.224], [4.173, 9.256, 20.532], [0.25, 3.978, 22.463], [9.633, 2.23, 22.742], [2.916, 7.602, 20.074], [2.971, 0.478, 22.265], [5.497, 3.977, 22.454], [3.008, 2.22, 24.228], [6.52, 8.103, 17.314], [9.635, 5.73, 22.738], [4.176, 2.162, 20.677], [0.564, 2.227, 24.279], [10.41, 8.892, 16.818], [6.651, 0.481, 18.569], [3.776, 1.161, 13.344], [1.663, 2.196, 20.277], [5.432, 2.135, 18.896], [10.4, 5.756, 18.584], [3.968, 7.825, 18.378], [0.111, 9.211, 18.929], [5.498, 7.476, 22.444], [4.379, 5.726, 22.749], [2.974, 7.465, 22.264], [8.255, 2.233, 24.208], [7.956, 7.358, 20.166], [9.37, 0.567, 18.606], [3.768, 5.768, 20.551], [1.716, 7.475, 23.849], [1.715, 3.974, 23.855], [8.224, 3.979, 22.251], [4.985, 10.004, 16.376], [6.267, 8.877, 15.601], [8.224, 0.484, 22.25], [6.965, 0.48, 23.833], [9.447, 5.705, 20.601], [2.736, 0.45, 20.121], [8.255, 9.23, 24.2], [2.93, 3.901, 20.158], [1.332, 0.369, 18.555], [8.016, 0.47, 20.065], [2.972, 3.967, 22.271], [0.565, 9.227, 24.277], [4.381, 9.226, 22.742], [1.608, 9.216, 20.386], [1.717, 0.475, 23.851], [4.079, 0.562, 18.588], [0.252, 7.48, 22.455], [8.147, 4.013, 20.168], [5.817, 9.229, 24.263], [8.256, 5.733, 24.202], [1.283, 7.318, 18.806], [8.226, 7.477, 22.248], [9.347, 9.275, 20.564], [9.186, 7.457, 18.636], [5.495, 0.479, 22.448], [0.237, 2.184, 18.881], [5.346, 9.36, 18.587], [9.407, 8.72, 15.441], [5.417, 5.512, 17.404], [2.275, 5.591, 12.116], [6.82, 8.987, 20.015], [9.73, 3.014, 13.835], [4.868, 7.595, 14.717], [3.816, 1.974, 15.944], [8.194, 2.152, 15.704], [2.377, 7.707, 16.179], [6.93, 2.405, 20.207], [9.27, 3.894, 18.509], [8.372, 7.313, 14.869], [2.997, 5.095, 16.333], [1.072, 2.809, 17.126], [4.958, 6.698, 13.204], [0.288, 5.534, 16.591], [0.239, 8.658, 14.279], [2.188, 9.716, 12.923], [1.477, 4.277, 16.234], [6.114, 1.973, 14.031]]}, "run_times": ["melt and quench of 2 cells with the learned potential PET-MAD, 64 runs (164 atoms): 2,034 to 4,594 s each on 4 vCPUs (AMD EPYC, Intel Xeon).", "r²SCAN relaxation, 128 runs (164 atoms): 271 to 3,019 s each on 16 vCPUs (AMD EPYC, Intel Xeon).", "HSE06 single point, 4 runs (164 atoms): 438 to 837 s each on 16 vCPUs (AMD EPYC, Intel Xeon)."]}